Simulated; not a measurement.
{"formula": "MgCd2P2", "space_group": "P-3m1", "property": "refractive index and optical absorption", "method": {"name": "r²SCAN by independent particles, moved to HSE06's gap, without excitons, local fields, phonons or spin–orbit coupling", "program": "dft", "known_error": "In our tests on 54 crystals with direct gaps over 1.2 eV, it missed the refractive index measured below the gap by 3% on average, while Abbe numbers were about a quarter too high, and absorption near the edge was often only half the measured."}, "caution": "Some of these results are doubtful; see the notes after them.", "values": {"refractive_index_at_long_wavelengths": 3.45, "electronic_permittivity": 11.9, "refractive_index_at_589_nm": 4.35, "refractive_index_at_589_nm_by_polarisation": {"across c": 4.24, "along c": 4.56}, "birefringence_at_long_wavelengths": 0.215, "birefringence_at_589_nm": 0.321, "abbe_number": null, "onset_of_direct_absorption_at_1_per_μm_eV": 1.23, "onset_above_band_gap_eV": 0.29, "onset_of_direct_absorption_at_10_per_μm_eV": 2.09, "direct_absorption_at_589_nm_per_μm": 11, "efficiency_of_an_ideal_solar_cell_0.5_μm_thick_by_direct_absorption_percent": 22.4}, "structure": {"cell": {"a": 4.182, "c": 6.8}, "sites": [["Mg", "1a", 0, 0, 0], ["Cd", "2d", "1/3", "2/3", 0.3637], ["P", "2d", "1/3", "2/3", 0.7808]], "relaxed_in": "r²SCAN", "starting_structure": "a calculated one from the Open Quantum Materials Database"}, "ground_state": {"method": "r²SCAN", "program": "dft", "energy_above_hull_meV_per_atom": 59, "magnetic_order": "none"}, "notes_on_the_results": {"notes": ["Every transition is moved up by 0.16 eV, which makes the least direct gap 1.19 eV, as in HSE06. The band gap in HSE06 is 0.94 eV, and without phonons nothing is absorbed between the two.", "The transition across r²SCAN's least direct gap, at Γ, is allowed: its Kane energy 2|p|²/m is 9.94 eV, as a mean over polarisations (9.2 across c and 11 along c). That is summed over the 3 transitions within about 0.03 eV of the lowest.", "The polarisations' onsets lie close together: their spread, from where one reaches 1 per μm to where all do, is 0.03 eV.", "Up to 8 eV, the mean ε₂, smoothed by 0.1 eV, has peaks of 20 at 3.4 eV and 19 at 4.1 eV.", "Light of 589 nm lies above the direct gap, so the index there is the real part of a complex one, which we haven't tested and which can change fast with the wavelength. The mean index rises by 0.2631 from 656 to 486 nm, for an Abbe number of 12.7, which doesn't count, since the crystal absorbs at or near those wavelengths.", "Sunlight (AM1.5G) offers 51.5 mA/cm² above the band gap of 0.94 eV, of which a film 500 nm thick on a mirror, with no reflection at its front, absorbs 37.9 by direct transitions. With only the radiative loss of a perfect absorber with that gap, a film's efficiency would be 22.4%.", "The onsets share the error of HSE06's gap. In our tests on 27 semiconductors to which it gave under 1 eV, HSE06 missed the measured gap by 0.2 eV on average.", "The remaining notes are on the crystal's structure and ground state.", "At its size, the gap in r²SCAN is typically 20 to 40% too narrow, by our tests, and can be under half the real one."]}, "run_times": {"this_property": ["HSE06 single point with band energies (5 atoms, 196 k-points, bands at 5 k-points): 10 s on 16 vCPUs (AMD EPYC).", "r²SCAN single point with independent-particle optics (5 atoms, 450 k-points, 51 bands, k·p interpolation between the k-points): 31 s on 4 vCPUs (Intel Xeon).", "r²SCAN single point with independent-particle optics (5 atoms, 450 k-points, 1 k-point for the optics, 8 empty bands): 13 s on 4 vCPUs (Intel Xeon).", "Together these used 5.6 vCPU-minutes."]}}